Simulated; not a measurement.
{"formula": "ZrCl2", "space_group": "R3m", "property": "relaxed structure and ground state", "method": {"name": "BLYP", "program": "dft", "in_general": "The crystal is relaxed with density functional theory in a plane-wave PAW code, using BLYP, a GGA functional, with spin. DFT starts from a learned potential's guess (PET-MAD or PET-OMat) where that lies near the starting structure, and from the starting structure too where the guess goes far. A few collinear magnetic orders are tried wherever a moment survives, and the relaxation keeps the starting symmetry unless such an order lowers it. All this is at 0 K, for perfectly ordered crystals, without zero-point energy, spin–orbit coupling, a Hubbard U or long-range dispersion forces."}, "caution": "Some of these results are doubtful; see the notes after them.", "structure": {"cell": {"a": 3.488, "c": 32.862}, "sites": [["Zr", "3a", 0, 0, 0], ["Cl", "3a", 0, 0, 0.2808], ["Cl", "3a", 0, 0, 0.3858]], "relaxed_in": "BLYP", "starting_structure": "a measured one from the Crystallography Open Database", "before_relaxation": {"space_group": "R3m", "cell": {"a": 3.382, "c": 19.38}, "sites": [["Zr", "3a", 0, 0, 0], ["Cl", "3a", 0, 0, 0.246], ["Cl", "3a", 0, 0, 0.421]]}}, "values": {"volume_Å3_per_atom": 38.47, "density_g_per_cm3": 2.33, "formation_energy_eV_per_atom": -1.699, "band_gap_eV": 1.0, "least_direct_gap_eV": 1.48, "magnetic_order": "none"}, "measured": ["The calculation began from the structure of COD 1530902 (Vestnik Moskovskogo Universiteta, Khimiya 14, 67, 1973)."], "notes_on_the_results": {"notes": ["Relaxed ZrCl₂: space group R3m, 3 atoms in the primitive cell, 38.47 Å³ per atom, 2.33 g/cm³", "Neighbours: Zr has 6 Cl at 2.65 Å and 6 Zr at 3.49 Å [ZrCl₆ trigonal prism]. Cl1 has 3 Zr at 2.65 Å. Cl2 has 3 Zr at 2.65 Å.", "The strongest bonds, judged by their lengths, form layers, and the shortest contact between those is Cl–Cl at 7.77 Å.", "DFT ends in this structure from a learned potential's guess, which lay near the starting structure.", "Formation energy: −1.699 eV per atom, from hcp Zr (space group P6_3/mmc) and Cl₂ molecules.", "Magnetism: no moments. No lower state came from starting with parallel or opposed spins.", "Band gap (BLYP): 1.00 eV, indirect, from a point near k = (0.33, 0.33, 0) to a point near k = (0.08, 0.08, 0). The least direct gap is 1.48 eV, at a point near k = (0.08, 0.06, 0.11). Here k is in the reciprocal axes of the conventional cell."], "on_the_method": {"caveats": ["Its layers, chains or molecules are all but unbound in this functional, so its volume probably depends on where the relaxation stopped."]}}, "run_times": {"this_calculation": ["BLYP single point, 3 runs: from 2 s (3 atoms, 64 k-points, light settings) to 17 s (6 atoms, 32 k-points, spin-polarised, light settings) on 4 vCPUs (Intel Xeon), summing to 27 s.", "BLYP relaxation, unconverged (3 atoms, 196 k-points, 30 steps): 59 s on 4 vCPUs (Intel Xeon).", "BLYP relaxation, 2 runs (3 atoms): 11 s (100 k-points, 4 steps) and 15 s (432 k-points, 2 steps) on 4 vCPUs (Intel Xeon).", "BLYP single point with band energies, 2 runs (3 atoms, 100 k-points): 6 s (bands at 61 k-points) and 6 s (bands at 26 k-points) on 4 vCPUs (Intel Xeon).", "Together these used 8.3 vCPU-minutes."]}}